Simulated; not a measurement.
{"formula": "Cr2IrC", "space_group": "P6_3/mmc", "property": "magnetic moments under pressure", "method": {"name": "r²SCAN, from cells of slightly less and more volume with the shape and atoms relaxed, at 0 K", "program": "dft", "known_error": "In our tests of r²SCAN on three strongly magnetic metals, the net moment's fall with pressure was within 12% of the measured one in two of them, but three times too small in YFe₂, and in 29 crystals whose d ln m/d ln V was 1 or more, another meta-GGA found no magnetic order in half, and typically differed by a factor of two in the rest."}, "notes": ["r²SCAN can give V, Cr or Mn moments that are too large, or that the real metal lacks, and may then make it far too soft. In one test, on ten metals in which a third or more of the atoms were of those elements and had at least 1 μB, three bulk moduli were 24 to 43% below the measured ones, and the rest within 18%.", "The values leave out spin–orbit coupling.", "The remaining notes are on the crystal's structure and ground state.", "r²SCAN puts the magnetic metals Cr, Fe and Co too low in energy beside many of their compounds, so one that has been made can seem unstable, most of all where that element is among its competing phases.", "r²SCAN can give a metal moments that are too large, or that the real one lacks, and can choose the wrong order."], "caution": "Some of these results are doubtful; see the notes after them.", "structure": {"cell": {"a": 2.791, "c": 13.106}, "sites": [["Cr", "4f", "1/3", "2/3", 0.588], ["Ir", "2c", "1/3", "2/3", 0.25], ["C", "2a", 0, 0, 0]], "relaxed_in": "r²SCAN", "starting_structure": "a calculated one, made by putting other elements into a structure from the Materials Project or the Crystallography Open Database and relaxing it with the learned potential PET-OMat"}, "values": {"log_moment_slope_with_log_volume": 2.33, "hydrostatic_bulk_modulus_GPa": 247}, "ground_state": {"method": "r²SCAN", "program": "dft", "energy_above_hull_meV_per_atom": 63, "magnetic_order": "antiferromagnetic"}, "notes_on_the_results": {"notes": ["With 2% less and more volume (steps of 0.02 in ln V), and the shape and atoms relaxed, in the same magnetic order, the pressure changes by +5.18 and −4.70 GPa, which is a bulk modulus of 247 GPa. Each 1% of volume changes a by 0.32% and c by 0.35%.", "The integral of the spin density's size, which is 0.96 μB per atom, changes by −4.72% when squeezed and by +4.58% when stretched, so d ln m/d ln V is 2.33.", "Its elastic constants didn't settle whether the structure is mechanically stable, and these results are for it with its symmetry kept.", "The remaining notes are on the crystal's structure and ground state.", "In its magnetic order, a distortion shifts atoms by up to 0.04 Å, which is averaged out in the structure that is given."]}, "run_times": {"this_property": ["r²SCAN relaxation in a fixed cell, 6 runs (16 atoms, 504 k-points, spin-polarised): from 23 s (2 steps) to 42 s (4 steps) on 16 vCPUs (AMD EPYC), summing to 3.1 min."]}}